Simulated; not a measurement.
{"formula": "ZnAl2O4", "space_group": "Fd-3m", "property": "point defect", "of": {"defect": "N on O's site"}, "method": {"name": "HSE06 supercell at one k-point, with the atoms relaxed from where r²SCAN left them after a search in PBEsol, and corrected for its size, with r²SCAN's changes of energy in a larger supercell of 182 atoms", "program": "VASP 6.6.1, with our DFT code for the band gap and the permittivities, and pydefect 0.10.1 for the correction", "known_error": "Only two deep acceptors' levels were checked, which were 0.06 and 0.13 eV deeper than measured; those tests had no larger supercell and no relaxation in the hybrid."}, "notes": ["Each charge's spin was chosen at a k-point that splits degenerate levels, and in PBEsol unless another came close there, so a higher one may be the true one. Only the nearest neighbours are listed, so longer bonds may be left out.", "The remaining notes are on the crystal's structure and ground state.", "The gap in r²SCAN is typically 20 to 30% too narrow, by our tests."], "caution": "Some of these results are doubtful; see the notes after them.", "values": {"host_band_gap_eV": 5.99, "transition_levels": [{"charges": "+2/+1", "above_valence_band_eV": 0.87, "below_conduction_band_eV": 5.11}, {"charges": "+1/0", "above_valence_band_eV": 1.09, "below_conduction_band_eV": 4.9}, {"charges": "0/-1", "above_valence_band_eV": 2.16, "below_conduction_band_eV": 3.82}], "capture_of_a_carrier": {"charge_before": 0, "captures": "electron", "zero_phonon_line_eV": 3.82, "relaxation_energy_eV": 1.37, "mean_phonon_energy_meV": 75, "huang_rhys_factor": 18.1, "classical_barrier_to_nonradiative_capture_eV": 1.1, "emission_peak_if_radiative_eV": 2.46, "emission_width_at_300_K_eV": 0.8}}, "structure": {"origin_choice": 2, "cell": {"a": 8.079}, "sites": [["Zn", "8a", 0.125, 0.125, 0.125], ["Al", "16d", 0.5, 0.5, 0.5], ["O", "32e", 0.2641, 0.2641, 0.2641]], "relaxed_in": "r²SCAN", "starting_structure": "a measured one from the Crystallography Open Database"}, "ground_state": {"method": "r²SCAN", "program": "our DFT code", "energy_above_hull_meV_per_atom": 0, "magnetic_order": "none"}, "notes_on_the_results": {"notes": ["Charges from +3 to −1 were calculated, in a supercell of 84 atoms whose images lie 9.9 Å apart. There, at one mean-value k-point, away from Γ, VASP relaxed 23 defect structures with PBEsol, and then, with r²SCAN, the best at each charge that the defect held. A relaxation stops, often at its first step in the second functional, once it is predicted to gain under 4 meV more in the first or 8 meV in the second, and that gain is counted. One that runs out of steps may have up to 50 meV left. The size correction (after Kumagai and Oba) uses a static permittivity of 8.6.", "VASP then relaxed the perfect cell and five of the defect's structures in HSE06, on the same lattice. The perfect cell's atoms hardly moved. The valence-band top is the perfect cell's highest level, moved by r²SCAN's step from its k-point to the true top, and the gap of 6.0 eV is HSE06's by our DFT code.", "With r²SCAN, VASP also relaxed the states that are stable or nearly so in a larger supercell, of 182 atoms whose images lie 12.8 Å apart, and corrected them likewise. That changed their energies by −0.06 eV at +3, +0.03 eV at +2, +0.03 eV at +1, +0.02 eV at 0 and −0.02 eV at −1. HSE06 wasn't run in that cell, and its energies at those charges are given the same changes.", "As the Fermi level rises through the gap, the defect's charge goes from +2 to +1, then 0, then −1. (+2/+1) lies 0.87 eV above the valence-band top and 5.11 eV below the conduction-band bottom. (+1/0) lies 1.09 eV above the valence-band top and 4.90 eV below the conduction-band bottom. (0/−1) lies 2.16 eV above the valence-band top and 3.82 eV below the conduction-band bottom.", "Counting from the valence-band top, the study from r²SCAN's energies, in the same gap, has (+2/+1) at 0.59 eV; (+1/0) at 1.25 eV; (0/−1) at 2.34 eV.", "At a charge of −1, it has 1 Zn at 1.86 Å and 3 Al at 1.87 Å, where O had 3 Al at 1.91 Å and 1 Zn at 1.95 Å. At a charge of 0, with one unpaired electron and 71% of the atoms' spin on one N, it has 1 Zn at 1.90 Å and 3 Al at 1.91 to 2.03 Å, where O had 3 Al at 1.91 Å and 1 Zn at 1.95 Å. At a charge of +1, with two unpaired electrons and 75% of the atoms' spin on one N, it has 1 Zn at 1.92 Å and 3 Al at 2.13 to 2.26 Å, where O had 3 Al at 1.91 Å and 1 Zn at 1.95 Å, and lies 0.3 Å off the site. At a charge of +2, with one unpaired electron and 73% of the atoms' spin on one N, it has 1 O at 1.43 Å, 1 Al at 1.93 Å and 1 Zn at 1.97 Å, where O had 3 Al at 1.91 Å and 1 Zn at 1.95 Å (of which 2 Al are now 2.32 to 2.94 Å away), and lies 0.9 Å off the site, and one O atom has moved 0.7 Å towards the defect's site.", "The defect's own relaxation in HSE06 gained 0.23 eV at +3, 0.02 eV at +2, 0.09 eV at +1, 0.01 eV at 0 and 0.00 eV at −1.", "At a charge of 0 the defect can capture an electron from the conduction-band bottom, which frees 3.82 eV. The atoms then move, by 1.6 amu^½ Å in mass-weighted distance, and give 1.37 eV to phonons, so the emission peaks at 2.46 eV. Of that relaxation, 0.42 eV is the correction for the cell's size, mostly for the ions' polarisation beyond it. The motion and its forces are only those within the cell. By the forces that set off that motion, the phonons' mean energy is 75 meV, and so the Huang–Rhys factor is 18. That makes the band 0.76 eV wide at half its height in the cold, and 0.80 eV at 300 K. The two states' parabolas cross 1.1 eV up, which is the classical barrier to capture without light. Any error in HSE06's gap passes into these energies. Stiff modes rule the phonons' mean energy, so the Huang–Rhys factor is a lower bound. In our one test, HSE06 put the emission of C in GaN 0.6 eV too low.", "The charge +1 is stable by only 0.11 eV, which is within this method's error, so it may not be stable at all. HSE06 often makes so wide a gap too narrow, by a few tenths of an eV or, in the widest, by over 2 eV, so levels may lie further from one edge or both than is given, and one just inside the true gap may be missed."]}, "run_times": {"this_property": ["Our DFT code, r²SCAN single point (14 atoms, 4×4×4 k-mesh): 7 s on 4 vCPUs (Intel Xeon Platinum 8488C).", "Our DFT code, HSE06 single point (14 atoms, 4×4×4 k-mesh): 12 s on 16 vCPUs (AMD EPYC).", "Our DFT code, r²SCAN single point with band energies (14 atoms, 5×5×5 k-mesh, bands at 4 k-points): 7 s on 4 vCPUs (AMD EPYC).", "Our DFT code, r²SCAN DFPT Γ-point phonons, permittivity and Born charges with their ground state (14 atoms, 4×4×4 k-mesh, further k-points of its own for the field's response): 27 s on 4 vCPUs (Intel Xeon 6975P-C).", "pydefect, finite-size charge corrections, 36 runs: 2 to 3 s each on 4 vCPUs, summing to 85 s.", "Its runs, timed or not, include those on the perfect crystal, and the semilocal search for the defect's structures."]}}